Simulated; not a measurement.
{"formula": "HgAs2", "space_group": "P-3m1", "property": "quasiparticle band gap", "method": {"name": "G₀W₀ from HSE06, without phonons or spin–orbit coupling, but for the values that name the coupling", "program": "dft", "known_error": "In our tests on six crystals whose gaps in r²SCAN are too narrow to start from, G₀W₀ from HSE06 without spin–orbit coupling was 0.1 to 0.5 eV wider than the measured gap."}, "notes": ["For the gap with spin–orbit coupling, each band edge is moved as the coupling moves it in r²SCAN.", "The DFT code gives the quasiparticle levels, and our own scripts extrapolate them in plane waves and k-points and interpolate them onto a denser mesh of k-points."], "values": {"band_gap_eV": 0.79, "gap_type": "indirect", "valence_top_at": "Γ", "conduction_bottom_at": "M", "least_direct_gap_eV": 1.6, "least_direct_gap_at": "Γ", "numerical_error_eV": 0.08, "quasiparticle_weight_at_valence_top": 0.78, "quasiparticle_weight_at_conduction_bottom": 0.8, "gap_between_the_same_states_in_HSE06_eV": 0.38, "gap_between_the_same_states_with_bare_exchange_eV": 4.0, "band_gap_with_spin_orbit_eV": 0.68, "least_direct_gap_with_spin_orbit_eV": 1.55}, "structure": {"cell": {"a": 3.551, "c": 7.384}, "sites": [["Hg", "1a", 0, 0, 0], ["As", "2d", "1/3", "2/3", 0.4067]], "relaxed_in": "r²SCAN+rVV10", "starting_structure": "a calculated one from the Alexandria database"}, "ground_state": {"method": "r²SCAN+rVV10", "program": "dft", "energy_above_hull_meV_per_atom": 38, "band_gap_eV": 0.23, "band_gap_with_spin_orbit_eV": 0.12, "magnetic_order": "none"}, "notes_on_the_results": {"notes": ["On 192 k-points, with the screening and the empty bands cut off at 100 eV, G₀W₀'s gap is an unconverged 0.47 eV. Extrapolating the mesh, from 72 and 192 points, changes that by +0.03 eV. Extrapolating the basis, by runs with harder PAW files and cutoffs of up to 400 eV on a coarser mesh, and by a remainder that is fitted to higher cutoffs in small cells, changes it by +0.28 eV. The numerical error is about ±0.08 eV, mostly from carrying the basis's effect from the coarser mesh to the edge states."]}, "run_times": {"this_property": ["G₀W₀@HSE06 quasiparticle energies with their ground state, 2 runs (3 atoms, 208 bands, 100 eV screening cutoff): 7 s (9 k-points) and 22 s (72 k-points) on 4 vCPUs (Intel Xeon).", "G₀W₀@HSE06 quasiparticle energies with their ground state, 4 runs (3 atoms): from 8 s (9 k-points, 413 bands, 165 eV screening cutoff) to 20 s (192 k-points, 208 bands, 100 eV screening cutoff) on 16 vCPUs, summing to 52 s.", "r²SCAN+rVV10 single point with band energies (3 atoms, 375 k-points, bands at 30 k-points): 8 s on 4 vCPUs (AMD EPYC 7R32).", "r²SCAN single point, 2 runs (3 atoms): 4 s (540 k-points) and 6 s (144 k-points) on 4 vCPUs.", "r²SCAN single point with band energies, 3 runs (3 atoms, 375 k-points): from 3 s (bands at 1 k-point) to 8 s (bands at 208 k-points) on 4 vCPUs (Intel Xeon 6975P-C), summing to 17 s.", "r²SCAN+SOC single point with band energies (3 atoms, 243 k-points, with a search for the band edges over many further k-points): 6 s on 4 vCPUs (AMD EPYC 9R45).", "Together these used 19 vCPU-minutes."]}}